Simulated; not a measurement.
{"formula": "V2CrPd8", "space_group": "C2/m", "property": "relaxed structure and formation energy", "method": {"name": "r²SCAN", "program": "dft", "known_error": "On magnetic metals in our tests, it missed measured formation enthalpies by 0.08 eV per atom and volumes by 2% on average. Its competing phases and elements may have used any of our builds. Put on one zero, their energies agreed within 0.13 meV per atom in nine of ten, but about one magnetic run in fifty ended in another state."}, "notes": ["A learned potential took the relaxation's first steps, and DFT finished it. No distortion of lower symmetry was looked for, except any that an order of spins or orbitals brings, so the crystal may be unstable against one.", "The hull is built from a list of measured and predicted phases of these elements, in the same method. Most of those were relaxed by a learned potential and then loosely by DFT, which in a few left the potential's cell as it was.", "In our tests the cohesive energies of 22 transition metals missed by 0.4 eV per atom on average, and a compound carries its elements' errors in proportion.", "The states at the Fermi level are averaged over about 0.1 eV.", "A label such as Pd1 counts that element's sites, in the structure's order.", "The formation energy is relative to bcc V, antiferromagnetic bcc Cr and fcc Pd (ferromagnetic in r²SCAN, unlike the real metal; the moments lower that metal by about 10 meV per Pd atom).", "Our list of phases has no other structure of this formula, so none was compared.", "r²SCAN puts the magnetic metals Cr, Fe and Co too low in energy beside many of their compounds, so one that has been made can seem unstable, most of all where that element is among its competing phases. In our tests, the formation energies of CoSb, Co₂P, Zr₂Co, HfCo₂, FeGe, FeSi and Cr₃Si lay about 0.1 to 0.2 eV per atom above measured ones, but those of Pt's alloys with Cr or Fe (CrPt₃, FePt, FePt₃ and Fe₃Pt) lay about as far below.", "r²SCAN can give a metal moments that are too large, or that the real one lacks, and can choose the wrong order."], "caution": "Some of these results are doubtful; see the notes after them.", "values": {"formation_energy_eV_per_atom": -0.226, "energy_above_hull_meV_per_atom": 19, "cohesive_energy_eV_per_atom": 4.37, "band_gap_eV": 0.0, "states_at_fermi_level_per_eV_per_atom": 0.67, "unenhanced_sommerfeld_coefficient_mJ_per_K2_per_mol_of_atoms": 1.59, "density_g_per_cm3": 10.36, "volume_Å3_per_atom": 14.65, "magnetic_order": "ferrimagnetic", "kind_of_order_is_decided_in_this_method": false, "net_moment_μB_per_formula_unit": 0.17, "dimensions_of_bonding": 3, "is_polar": false, "nearest_neighbours_Å": {"V–Pd": 2.64, "Cr–Pd": 2.7}, "neighbours": {"V": "10 Pd at 2.64 to 2.76 Å and 2 V at 2.89 Å [cuboctahedron]", "Cr": "12 Pd at 2.70 to 2.82 Å [cuboctahedron]", "Pd1": "3 V (2 at 2.67 and 1 at 2.70 Å), 8 Pd at 2.72 to 2.92 Å and 1 Cr at 2.76 Å [cuboctahedron]", "Pd2": "3 V (1 at 2.64 and 2 at 2.76 Å), 1 Cr at 2.70 Å and 8 Pd at 2.72 to 2.77 Å [cuboctahedron]", "Pd3": "3 V at 2.67 Å, 7 Pd at 2.72 to 2.83 Å and 2 Cr at 2.82 Å [cuboctahedron]", "Pd4": "1 V at 2.67 Å, 9 Pd at 2.73 to 2.83 Å and 2 Cr at 2.77 Å [cuboctahedron]"}, "shortest_distances_of_other_pairs_Å": {"V–Cr": 3.82, "Cr–Cr": 3.94}, "lowest_mixture_of_other_formulas": [{"formula": "VPd3", "space_group": "I4/mmm", "share_of_atoms": 0.606, "formation_energy_eV_per_atom": -0.278, "structure_is_from": "the Materials Project"}, {"formula": "Cr3Pd7", "space_group": "C2/m", "share_of_atoms": 0.303, "formation_energy_eV_per_atom": -0.159, "structure_is_from": "Alexandria"}, {"formula": "VPd2", "space_group": "Immm", "share_of_atoms": 0.091, "formation_energy_eV_per_atom": -0.314, "structure_is_from": "the Materials Project"}], "energy_above_that_mixture_meV_per_atom": 19}, "structure": {"cell": {"a": 13.849, "b": 3.936, "c": 6.169, "beta": 106.55}, "sites": [["V", "4i", 0.2754, 0, 0.3532], ["Cr", "2a", 0, 0, 0], ["Pd", "4i", 0.0985, 0, 0.4575], ["Pd", "4i", 0.1808, 0, 0.9169], ["Pd", "4i", 0.3562, 0, 0.8007], ["Pd", "4i", 0.4543, 0, 0.2705]], "relaxed_in": "r²SCAN", "before_relaxation": {"source": "a calculated one from the Alexandria database", "space_group": "C2/m", "cell": {"a": 13.952, "b": 3.945, "c": 6.216, "beta": 106.62}, "sites": [["V", "4i", 0.2764, 0, 0.3523], ["Cr", "2a", 0, 0, 0], ["Pd", "4i", 0.0993, 0, 0.4563], ["Pd", "4i", 0.1806, 0, 0.9157], ["Pd", "4i", 0.3555, 0, 0.7994], ["Pd", "4i", 0.4547, 0, 0.2685]]}}, "notes_on_the_results": {"notes": ["Another order lies about as low in the rougher runs, and the net moment is small, so the kind of order isn't decided."]}, "run_times": {"relaxation_and_ground_state": ["The learned potential PET-OMat, first guess at the structure, which DFT may not use (11 atoms): 14 s on 4 vCPUs (AMD EPYC).", "r²SCAN single point (11 atoms, 72 k-points, spin-polarised): 18 s on 4 vCPUs (AMD EPYC).", "r²SCAN single point, 19 runs (spin-polarised): from 12 s (11 atoms, 360 k-points, light settings) to 86 s (22 atoms, 320 k-points) on 16 vCPUs (AMD EPYC), summing to 10 min.", "r²SCAN relaxation, 3 runs (spin-polarised, 5 steps): from 25 s (11 atoms, 240 k-points) to 63 s (22 atoms, 120 k-points) on 16 vCPUs (AMD EPYC), summing to 1.9 min.", "r²SCAN single point with band energies (11 atoms, 640 k-points, bands at 404 k-points, spin-polarised): 49 s on 16 vCPUs (AMD EPYC).", "Together these used 3.5 vCPU-hours."]}}